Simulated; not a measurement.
{"formula": "MnGa2S4", "space_group": "I-42m", "property": "effective masses", "method": {"name": "r²SCAN without spin–orbit coupling or phonons, as the bare bands' conductivity masses, averaged over each edge's carriers at 300 K", "program": "The DFT code and BoltzTraP2 26.3.1", "known_error": "We have no test on magnets, whose masses depend strongly on the functional."}, "notes": ["A carrier's mass is the harmonic mean over directions.", "The distance to the next band is the least at one k-point, among the states within 0.1 eV of the edge.", "The masses are averaged over magnetic domains.", "The moments are held in their order, which a real crystal may have lost at 300 K. Another order, even of nearly the same energy, can halve or double a heavy mass.", "The remaining notes are on the crystal's structure and ground state.", "r²SCAN can choose the wrong magnetic order, or give one to a crystal that really has none."], "caution": "The crystal's structure or ground state is in some doubt; see the notes after the results.", "structure": {"cell": {"a": 5.189, "c": 11.246}, "sites": [["Mn", "2a", 0, 0, 0], ["Ga", "4d", 0, 0.5, 0.25], ["S", "8i", 0.2371, 0.2371, 0.3722]], "relaxed_in": "r²SCAN", "starting_structure": "a calculated one from the Alexandria database"}, "values": {"electron_mass_mₑ": 0.36, "electron_masses_by_direction_mₑ": {"in the ab plane": 0.34, "along c": 0.42}, "electron_density_of_states_mass_mₑ": 0.35, "effective_density_of_conduction_states_at_300_K_per_cm3": 5.2e+18, "distance_to_the_next_conduction_band_of_its_spin_eV": 0.24, "hole_mass_mₑ": 0.94, "hole_masses_by_direction_mₑ": {"in the ab plane": 0.75, "along c": 1.8}, "hole_density_of_states_mass_mₑ": 1.8, "effective_density_of_valence_states_at_300_K_per_cm3": 6.2e+19, "distance_to_the_next_valence_band_of_its_spin_eV": 0.01}, "ground_state": {"method": "r²SCAN", "program": "dft", "energy_above_hull_meV_per_atom": 11, "magnetic_order": "antiferromagnetic"}, "notes_on_the_results": {"notes": ["The magnetic cell is twice as large as the crystal's primitive cell. That folds the bands, so the next band can be the same one, brought from another wavevector.", "The remaining notes are on the crystal's structure and ground state.", "The crystal lies 11 meV per atom above another structure of this formula, one from the Materials Project in space group I-4.", "Without a U, the gap in r²SCAN of a compound with moments on an open d shell can be several times too narrow."]}, "run_times": {"this_property": ["r²SCAN single point with band energies, 6 runs (14 atoms, 128 k-points, spin-polarised): from 16 s (bands at 39 k-points) to 55 s (bands at 320 k-points) on 16 vCPUs (AMD EPYC), summing to 3.8 min.", "BoltzTraP2, band interpolation and Boltzmann transport (14 atoms, 8 bands, 595 irreducible k-points): 19 s on 4 vCPUs (AMD EPYC).", "Together these used 61 vCPU-minutes."]}}